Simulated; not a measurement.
{"formula": "ScIr3", "space_group": "Pm-3m", "property": "orbital make-up of the electronic states", "method": {"name": "r²SCAN, with Löwdin's projections of the states", "program": "our DFT code", "known_error": "In our tests on 61 crystals, our DFT code and VASP agreed within 0.05 eV on a centre and 1 point on a share nine times in ten, but another choice of orbitals often changes a share by 10 to 60% of itself, and typically moves a centre by 0.1 eV, or by 0.3 for an early metal's d and 0.7 for a metal's p."}, "notes": ["Our DFT code projects the states on free atoms' orbitals, made orthogonal by Löwdin's method, and our own script averages over energy, so counts and shares are approximate.", "A shell's centre is the mean energy of the middle 80% of its filled states, over all its element's atoms, and its marks are the means around their 10% and 90% points. Its count includes its share of the bonds, so a formally empty shell has one too.", "Energies are from the Fermi level, and states are counted down to −12 eV, or −17 for Sc 3d. A shell may have gaps between its marks, so its centre is a mean and needn't be a level. Weight in a distant band can pull a mark far out, and the centre too.", "Densities of states are of both spins, and are converged to about 5%, except beside narrow peaks and in dips. Those at the Fermi level are averaged over about 0.1 eV, so beside a steep edge they take in its tail.", "The rest of the states lies in shells that aren't named, such as most elements' outer s, or in no orbital, as between the atoms. Most metals' empty p shells aren't projected on, so their neighbours' counts and shares take in part of that weight.", "The d shell of Sc is wide enough to take in part of the neighbours' states, so its weight in the filled states and at the Fermi level can be too high.", "These states are calculated without spin–orbit coupling, which would split Ir 5d."], "structure": {"cell": {"a": 3.918}, "sites": [["Sc", "1a", 0, 0, 0], ["Ir", "3c", 0, 0.5, 0.5]], "relaxed_in": "r²SCAN", "starting_structure": "a calculated one from the Materials Project"}, "values": {"filled_shells": {"Sc 3d": {"electrons_per_atom": 1.9, "centre_eV": -2.85, "lower_mark_eV": -5.6, "upper_mark_eV": -0.5}, "Ir 5d": {"electrons_per_atom": 7.9, "centre_eV": -2.96, "lower_mark_eV": -5.3, "upper_mark_eV": -0.7}}, "states_at_the_fermi_level_per_eV_per_atom": 1.07, "mean_states_per_eV_per_atom_in_ranges_from_the_fermi_level": {"−1.5 to 0 eV": 1.14, "−0.3 to 0 eV": 0.93, "0 to 0.3 eV": 0.9, "0 to 1.5 eV": 0.55}, "shares_at_the_fermi_level_percent": {"Ir 5d": 69, "Sc 3d": 14, "the rest": 18}, "states_at_the_fermi_level_per_eV_per_atom_of_its_element": {"Sc 3d": 0.58, "Ir 5d": 0.98}}, "ground_state": {"method": "r²SCAN", "program": "our DFT code", "energy_above_hull_meV_per_atom": 6, "magnetic_order": "none"}, "notes_on_the_results": {"notes": ["Within 1.5 eV of the Fermi level the density of states, per eV and atom and averaged over about 0.1 eV, is highest (1.76) at −0.85 eV. It stays above half of that from −2.28 to −0.58 eV. Within 1.5 eV of the Fermi level it is lowest (0.35) at +0.90 eV."]}, "run_times": {"this_property": ["Our DFT code, r²SCAN single point with density of states (4 atoms, 9×9×9 k-mesh, 17×17×17 k-mesh for the density of states): 10 s on 4 vCPUs (Intel Xeon)."]}}